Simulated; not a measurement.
{"formula": "Pd2RhTe6", "space_group": "C2/m", "property": "electric field gradients and quadrupole couplings", "method": {"name": "r²SCAN+rVV10", "program": "our DFT code", "known_error": "In our tests on 74 crystals, 83 quadrupole couplings of various elements lay typically 10% from the measured ones, and within 25% four times in five, though small ones can be far off."}, "notes": ["The gradients are for atoms at rest. Vzz is the tensor's principal value of largest size. A coupling is the size of eQVzz/h, for the isotope's tabulated quadrupole moment Q (Stone, IAEA, INDC(NDS)-0833, 2021). A site's number counts its element's sites in the structure's order.", "Spin–orbit coupling is left out, which can move the gradients at and beside Te. In our tests it moved some heavy elements' by next to nothing, and Bi's in Bi₂Se₃ by over half.", "The gradient at Pd is what is left of large parts that cancel. In our repeats of gradients over 0.3 × 10²¹ V/m² that passed our other checks, our DFT code's and VASP's sizes differed by over a quarter at 3 of 36 sites of Pd and 12 of 55 of Pt."], "caution": "Some of these results are doubtful; see the notes after them.", "structure": {"cell": {"a": 11.583, "b": 4.062, "c": 11.966, "beta": 121.07}, "sites": [["Pd", "4i", 0.3324, 0, 0.6673], ["Rh", "2a", 0, 0, 0], ["Te", "4i", 0.1006, 0, 0.4361], ["Te", "4i", 0.2308, 0, 0.225], ["Te", "4i", 0.4373, 0, 0.1025]], "relaxed_in": "r²SCAN+rVV10", "starting_structure": "a calculated one from the Alexandria database"}, "values": {"sites": {"Pd": {"Vzz_1e21_V_per_m2": 2.51, "asymmetry": 0.06, "Vzz_axis": "along a", "isotope": "105Pd", "quadrupole_coupling_size_MHz": 40.1, "highest_NQR_line_MHz": 12.0}, "Rh": {"Vzz_1e21_V_per_m2": 4.31, "asymmetry": 0.53}, "Te1": {"Vzz_1e21_V_per_m2": 15.9, "asymmetry": 0.34}, "Te2": {"Vzz_1e21_V_per_m2": 23.8, "asymmetry": 0.96}, "Te3": {"Vzz_1e21_V_per_m2": -11.6, "asymmetry": 0.64}}}, "ground_state": {"method": "r²SCAN+rVV10", "program": "our DFT code", "energy_above_hull_meV_per_atom": 68, "magnetic_order": "none"}, "notes_on_the_results": {"notes": ["By Löwdin's projections, Pd's d orbitals hold 9.14 electrons, and dxy + dx²−y² − (dxz + dyz)/2 − dz² is −0.04, with z along the axis of Vzz. These counts move charge from anions to cations, so they compare only between sites with like neighbours, and to about 0.03 electron. A positive imbalance makes Vzz more positive, but uneven p orbitals, which aren't counted, often outweigh it.", "At Rh, Te1, Te2 and Te3, a coarser mesh of k-points may change the gradient by up to a quarter, or by 0.04 × 10²¹ V/m² where it is small.", "Where the asymmetry is near 1, Vzz's sign and axis say little.", "The remaining notes are on the crystal's structure and ground state.", "The crystal lies 68 meV per atom above another structure of this formula, one built by analogy with a form of Pd₂AuTe₆, in space group P-31m."]}, "run_times": {"this_property": ["Our DFT code, r²SCAN+rVV10 single point with electric field gradients, 2 runs (9 atoms): 34 s (960 k-points) and 37 s (1,680 k-points) on 16 vCPUs (Intel Xeon).", "Our DFT code, r²SCAN+rVV10 single point (9 atoms, 432 k-points): 22 s on 16 vCPUs (Intel Xeon).", "Together these used 25 vCPU-minutes."]}}